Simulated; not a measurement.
{"formula": "Sr2NiPdP2", "space_group": "P-6m2", "property": "optical response and colour of a metal", "method": {"name": "r²SCAN", "program": "dft", "known_error": "In our tests on 21 metals, its reflectance near 633 nm missed the measured one by 4 percentage points in the median, but by 19 to 28 in copper, TiN and AuAl₂, and in an earlier test by 38 in VN."}, "notes": ["The spectrum is that of independent particles, without local fields or spin–orbit coupling. The free electrons' damping isn't calculated, but taken as 0.1 eV. The transitions between bands are smeared by 0.1 eV, and their lifetimes, which would smooth peaks and dips, are left out.", "These are the figures of the magnetic order that is given, and can change much with that order. The plasma energy and colour can be far off if the moments are false.", "The lowest plasmon is taken as the first energy at which ε₁ rises through zero with an ε₂ under 2, or under 5 if that zero is sharp. The strongest peak of energy loss can lie far higher. Over 8 eV ε₁ often grazes zero, so the plasmon can be many eV wide, and another zero could have counted. Its energy hasn't been tested against measurement."], "caution": "The crystal's structure or ground state is in some doubt; see the notes after the results.", "values": {"unscreened_plasma_energy_of_free_electrons_eV": 4.5, "least_unscreened_plasma_energy_over_polarisations_eV": 0.51, "polarisation_of_plasmon_and_onset": "across c", "lowest_plasmon_eV": 13.83, "interband_onset_eV": null, "reflectance_percent": {"450 nm": 43, "550 nm": 44, "633 nm": 52, "650 nm": 54}, "permittivity_at_633_nm": {"ε1": -1.5, "ε2": 6.2}, "dip_in_reflectance": {"wavelength_nm": 540, "reflectance_percent": 44}, "interband_ε2": {"0.5 eV": 5.4, "0.75 eV": 18, "1 eV": 11, "1.25 eV": 10, "1.5 eV": 11, "2 eV": 5.8, "3 eV": 4.6, "5 eV": 4.9}, "plasmonic_quality_−ε1/ε2_at_633_nm": 0.25, "colour_CIELAB": {"L*": 73, "a*": 2, "b*": 3, "C*": 4}, "sunlight_absorbed_by_an_opaque_piece_percent": 48, "daylight_through_a_10_nm_film_percent": 46, "width_of_hyperbolic_range_eV": 0.63, "absorption_of_a_small_sphere_in_water_um2_per_um3": {"400 to 700 nm": 34, "700 to 1350 nm": 5.4}, "mean_interband_ε2_from_800_to_2500_nm": 11}, "structure": {"cell": {"a": 4.036, "c": 8.947}, "sites": [["Sr", "2g", 0, 0, 0.2444], ["Ni", "1c", "1/3", "2/3", 0], ["Pd", "1f", "2/3", "1/3", 0.5], ["P", "1d", "1/3", "2/3", 0.5], ["P", "1e", "2/3", "1/3", 0]], "relaxed_in": "r²SCAN", "starting_structure": "a calculated one from the Open Quantum Materials Database"}, "ground_state": {"method": "r²SCAN", "program": "dft", "energy_above_hull_meV_per_atom": 49, "magnetic_order": "ferromagnetic", "kind_of_order_is_decided_in_this_method": false}, "notes_on_the_results": {"notes": ["A reflectance is a flat surface's at normal incidence, and the colour is that of its mirror reflection in daylight. They and ε are means over polarisations. The film is free-standing, and the sunlight is AM1.5G. The sphere is far smaller than the wavelength, and a value for a range is a mean over photon energy. The dip is the lowest clear local minimum from 390 to 750 nm, and its place is only rough.", "The crystal is so anisotropic that the film is calculated from the whole tensor of ε, and not from its mean. The film's value is the daylight that passes through flat grains which are much wider than the wavelength, averaged over all their orientations, for unpolarised light that falls face on. A single crystal 10 nm thick would pass 42 to 51%, depending on its orientation. A film whose grains are far smaller than its thickness would pass 47%, by Bruggeman's effective medium. We haven't tested either model of the grains against a measured film, and grains of a size between them can give a value outside both.", "The free electrons' plasma energy is 4.50 eV (5.5 across c and 0.5 along c). The plasmon is given for light polarised across c, where the crystal conducts best. That polarisation's ε₁ first rises through zero at 3.12 eV, but with an ε₂ of 2.8 that is too damped to count as a plasmon. With such a loss a zero counts only if its width is under a fifth of its energy, and this one's width is 1.35 eV. The lowest zero that is sharp, or has little loss, is the plasmon at 13.83 eV.", "Up to 8 eV, the mean ε₂ of the transitions between bands has local peaks of 17 at 0.8 eV and 6.9 at 4.2 eV. For light polarised across c, the ε₂ of the transitions between bands is already over 1 at 0.3 eV, the lowest energy that is looked at, so no onset is given. A clear window, in which it stays under 1 just above the plasmon, is looked for only where the plasmon lies under 5 eV.", "At 633 nm, by axis, ε is −6.7 + 6.6i across c and 8.8 + 5.4i along c. Depending on the polarisation, it reflects 63% across c and 29% along c, a contrast of 34 points.", "Between 0.5 and 5 eV, a small sphere of it in water absorbs with its most prominent peak at 2.76 eV, where its cross-section for each volume is 58 μm² per μm³ and ε is −2.5 + 3.3i for the polarisation that absorbs most. The sphere's plasmon needs ε₁ near −3.5 and a small ε₂.", "From 0.40 eV to 1.03 eV the crystal is hyperbolic: ε₁ is negative for one polarisation and positive for another, and in both larger in size than ε₂. The loss matters least at 0.49 eV, where ε is −101 + 32i across c and 5.9 + 1.7i along c. Its lower end is set by the positive ε₁, and just beyond it ε is 4.3 + 4.4i along c. Its upper end is set by the negative ε₁, and just beyond it ε is −19 + 19i across c. The next widest such range is from 1.70 to 1.96 eV.", "The remaining notes are on the crystal's structure and ground state.", "The magnetic order is undecided, since the lowest states are too close to rank with confidence. DFT often gives a metal weak moments that the real one lacks, so this one's may not be real."]}, "run_times": {"this_property": ["r²SCAN single point with independent-particle optics (6 atoms, 864 k-points, 91 bands, k·p interpolation between the k-points, spin-polarised): 2.1 min on 4 vCPUs (AMD EPYC)."]}}